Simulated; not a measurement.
{"formula": "EuCrO4", "space_group": "I4_1/amd", "property": "phonon spectrum", "method": {"name": "harmonic phonons by finite displacements in r²SCAN", "program": "The DFT code for the forces and phonopy 4.13 for the interpolation, with our own scripts for the force constants and sums", "known_error": "In our tests on crystals that r²SCAN makes magnetic metals, the highest optical frequency at Γ, without any longitudinal shift, was typically 4% from the measured one and at worst 19% (12 crystals), but it gave a stable ferromagnet (hcp Co) a large imaginary mode in two programs."}, "notes": ["The force constants are from frozen waves at 4 distinct wavevectors, on a superlattice that is at least 12 Å across.", "The electrons are smeared by 0.15 eV, which weakens any anomaly that comes from the Fermi surface.", "The sums over the modes are given whether or not the crystal survives to each temperature, and leave out anharmonicity, thermal expansion, the electrons' part and the spins' part.", "The k-points can move a metal's low modes far: in our tests a denser mesh raised one by half in one metal, and made a large imaginary one real in another.", "An instability that the Fermi surface causes between the calculated wavevectors could be missed, as could a weak one to a uniform strain.", "The Debye temperature is that of a Debye spectrum with the same mean frequency, and can lie far from the usual one, which rests on the sound waves.", "The dispersion's lines are in the reciprocal axes of the conventional cell, and run from Γ up to the wave that doubles the primitive cell. A point with * is interpolated, which is least sure for the lowest branches, and can make a real mode imaginary.", "Wavevectors q are in the reciprocal axes of the conventional cell.", "The remaining notes are on the crystal's structure and ground state.", "r²SCAN can make the volume of a compound of divalent Eu 5% too small. It also binds trivalent Eu too weakly, by about 0.6 eV for each Eu atom beyond its usual error, in our test against measurement.", "r²SCAN can give a metal moments that are too large, or that the real one lacks, and can choose the wrong order."], "caution": "Some of these results are doubtful; see the notes after them.", "structure": {"origin_choice": 2, "cell": {"a": 7.328, "c": 6.371}, "sites": [["Eu", "4a", 0, 0.75, 0.125], ["Cr", "4b", 0, 0.25, 0.375], ["O", "16h", 0, 0.071, 0.2138]], "relaxed_in": "r²SCAN", "starting_structure": "a measured one from the Crystallography Open Database"}, "values": {"has_imaginary_modes": false, "highest_frequency_cm-1": 919, "optical_frequencies_at_gamma_cm-1": [71, 98, 98, 109, 138, 138, 151, 151, 158, 181, 210, 216, 216, 246, 246, 275, 330, 330, 330, 370, 380, 380, 391, 425, 451, 668, 833, 842, 842, 851, 855, 871, 871], "frequencies_at_zone_boundary_cm-1": {"q = (0, 0, 1)": [38, 38, 87, 87, 115, 115, 140, 140, 151, 151, 155, 155, 195, 195, 224, 224, 238, 238, 289, 289, 333, 333, 367, 367, 381, 381, 439, 439, 697, 697, 835, 835, 882, 882, 884, 884], "q = (1/2, 0, 1/2)": [60, 86, 96, 104, 108, 110, 113, 121, 138, 138, 161, 167, 185, 196, 226, 228, 236, 248, 284, 305, 340, 344, 352, 359, 363, 386, 424, 448, 693, 712, 834, 847, 850, 865, 872, 919], "q = (1/2, 1/2, 0)": [72, 72, 103, 103, 104, 104, 131, 131, 143, 143, 144, 144, 190, 190, 227, 227, 230, 230, 298, 298, 350, 350, 351, 351, 391, 391, 439, 439, 690, 690, 851, 851, 860, 860, 892, 892]}, "dispersion_cm-1": {"(ζ, 0, 0)": {"ζ = 0": [0, 0, 0, 71, 98, 98, 109, 138, 138, 151, 151, 158, 181, 210, 216, 216, 246, 246, 275, 330, 330, 330, 370, 380, 380, 391, 425, 451, 668, 833, 842, 842, 851, 855, 871, 871], "ζ = 1/2*": [27, 57, 93, 104, 106, 108, 111, 131, 145, 148, 150, 154, 185, 201, 219, 224, 235, 241, 283, 311, 332, 346, 354, 374, 380, 391, 433, 444, 669, 739, 838, 853, 858, 876, 876, 892], "ζ = 1": [38, 38, 87, 87, 115, 115, 140, 140, 151, 151, 155, 155, 195, 195, 224, 224, 238, 238, 289, 289, 333, 333, 367, 367, 381, 381, 439, 439, 697, 697, 835, 835, 882, 882, 884, 884]}, "(ζ, ζ, 0)": {"ζ = 0": [0, 0, 0, 71, 98, 98, 109, 138, 138, 151, 151, 158, 181, 210, 216, 216, 246, 246, 275, 330, 330, 330, 370, 380, 380, 391, 425, 451, 668, 833, 842, 842, 851, 855, 871, 871], "ζ = 1/4*": [41, 56, 67, 94, 102, 105, 106, 140, 141, 147, 148, 154, 183, 203, 218, 219, 240, 243, 281, 320, 334, 335, 369, 370, 378, 394, 430, 447, 666, 761, 844, 854, 854, 867, 880, 883], "ζ = 1/2": [72, 72, 103, 103, 104, 104, 131, 131, 143, 143, 144, 144, 190, 190, 227, 227, 230, 230, 298, 298, 350, 350, 351, 351, 391, 391, 439, 439, 690, 690, 851, 851, 860, 860, 892, 892]}, "(0, 0, ζ)": {"ζ = 0": [0, 0, 0, 71, 98, 98, 109, 138, 138, 151, 151, 158, 181, 210, 216, 216, 246, 246, 275, 330, 330, 330, 370, 380, 380, 391, 425, 451, 668, 833, 842, 842, 851, 855, 871, 871], "ζ = 1/2*": [61, 61, 86, 86, 98, 116, 120, 128, 128, 159, 159, 170, 173, 192, 226, 226, 250, 250, 278, 310, 338, 338, 357, 360, 360, 388, 419, 452, 708, 714, 835, 849, 849, 867, 867, 916], "ζ = 1": [38, 38, 87, 87, 115, 115, 140, 140, 151, 151, 155, 155, 195, 195, 224, 224, 238, 238, 289, 289, 333, 333, 367, 367, 381, 381, 439, 439, 697, 697, 835, 835, 882, 882, 884, 884]}}, "density_of_states": {"bin_width_cm-1": 50, "percent_of_modes": [1, 9, 17, 11, 12, 3, 8, 11, 5, 0, 0, 0, 0, 3, 2, 0, 6, 9, 2]}, "mean_frequency_cm-1": 359, "mean_frequency_by_element_cm-1": {"Eu": 110, "Cr": 430, "O": 403}, "debye_temperature_of_the_mean_frequency_K": 688, "widest_gap_cm-1": 214, "branch_groups": [{"branches": 14, "range_cm-1": [0, 210], "kinetic_energy_percent": {"O": 42, "Eu": 41, "Cr": 16}}, {"branches": 4, "range_cm-1": [216, 250], "kinetic_energy_percent": {"O": 84, "Cr": 12}}, {"branches": 8, "range_cm-1": [275, 394], "kinetic_energy_percent": {"O": 90, "Cr": 10}}, {"branches": 2, "range_cm-1": [419, 452], "kinetic_energy_percent": {"O": 74, "Cr": 25}}, {"branches": 8, "range_cm-1": [666, 919], "kinetic_energy_percent": {"O": 76, "Cr": 24}}], "zero_point_energy_meV_per_atom": 66.7, "vibrational_free_energy_meV_per_atom": {"50 K": 66, "100 K": 64, "200 K": 53, "298 K": 33, "600 K": -62, "1000 K": -243}, "vibrational_entropy_J_per_K_mol_atoms": {"50 K": 1.9, "100 K": 6.6, "200 K": 15.5, "298 K": 22.4, "600 K": 37.2, "1000 K": 49.3}, "isochoric_heat_capacity_J_per_K_mol_atoms": {"50 K": 4.1, "100 K": 9.7, "200 K": 15.8, "298 K": 19.0, "600 K": 22.9, "1000 K": 24.1}, "isochoric_specific_heat_at_298_K_J_per_g_K": 0.425, "mean_on_site_force_constant_N_per_m": {"Eu": 132, "Cr": 862, "O": 216}, "rms_displacement_along_one_axis_at_298_K_Å": {"Eu": 0.083, "Cr": 0.077, "O": 0.109}, "rms_displacement_along_one_axis_at_0_K_Å": {"Eu": 0.034, "Cr": 0.038, "O": 0.064}, "rms_displacement_by_axis_at_298_K_Å": {"Eu": {"c": 0.074, "perpendicular to c": 0.087}, "Cr": {"c": 0.065, "perpendicular to c": 0.083}, "O": {"c": 0.095, "perpendicular to c": 0.115}}}, "ground_state": {"method": "r²SCAN", "program": "dft", "energy_above_hull_meV_per_atom": 0, "magnetic_order": "ferromagnetic"}, "notes_on_the_results": {"notes": ["The zone's boundary is listed only where a wave doubles the cell. The softest mode there has 63% of its kinetic energy on Eu, 20% on O and 17% on Cr, and moves the atoms mostly perpendicular to c. Eu moves furthest.", "It's calculated as a metal, without LO–TO splitting, so if the real crystal has a gap, the top of each band of modes may be too low.", "The forces are those of its calculated ferromagnetic order at 0 K.", "The remaining notes are on the crystal's structure and ground state.", "Its Eu has a moment of about 6 μB, which marks it as trivalent, or nearly so. The real trivalent ion has no moment in its ground state, since its orbital moment, which is left out here, cancels its spin. r²SCAN also puts its one empty majority-spin 4f level at or just above the Fermi level, which closes any real gap or makes it far too narrow.", "The Cr ions lie on a symmetry axis and, by a rough count from the net moment, may have their d level partly filled, and no run started from a Jahn–Teller distortion that alternates from ion to ion. So r²SCAN could have missed a gap that needs such a distortion, or an order of the orbitals or charges.", "r²SCAN puts europium's filled 4f states too high, which often closes a gap, and then makes its magnetic order unreliable. In that functional the crystal's electrons nearly fill whole bands, so the real one may well be a semiconductor."]}, "run_times": {"this_property": ["r²SCAN single point (12 atoms, 360 k-points, spin-polarised): 36 s on 4 vCPUs (AMD EPYC).", "r²SCAN single point, 27 runs (spin-polarised): from 35 s (12 atoms, 360 k-points) to 2.2 min (24 atoms, 180 k-points) on 16 vCPUs, summing to 41 min.", "phonopy, phonon spectrum and thermal properties from given force constants (12 atoms): 2 s on 4 vCPUs (AMD EPYC).", "phonopy, phonon density of states from given force constants (12 atoms): 2 s on 4 vCPUs (AMD EPYC).", "phonopy, phonon dispersion from given force constants (12 atoms): 2 s on 4 vCPUs (AMD EPYC).", "Together these used 11 vCPU-hours."]}}